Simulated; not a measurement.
{"material": "amorphous Hf₀.₇Ga₀.₃O₁.₈₅ on monolayer MoS₂", "family": "amorphous insulators on monolayer channels", "design": {"channel": "MoS2", "host": "Hf", "guest": "Ga", "share": 0.3, "nitrogen": 0}, "what": "one periodic stack of amorphous Hf₀.₇Ga₀.₃O₁.₈₅ and monolayer MoS₂, with two interfaces", "formula": "Ga12Hf28Mo12H8O78S24", "method": "A stack is periodic, with one perfect trigonal prismatic sheet of 12 formula units between the two faces of a film of the insulator. The film was melted and quenched alone by the learned potential PET-MAD, with every mass set to 25 u, and four hydrogens on each face, which extra anions balance (two H₂O in an oxide). Restraints kept it within 21 Å, the anions apart, and each hydrogen on an anion near its face. That potential, with D3's dispersion, laid the sheet on the film and set the stack's height. Then r²SCAN+rVV10 relaxed its atoms for up to about eight steps at Γ, and r²SCAN at one other k-point lined up the sheet and the film's middle by the potentials at their atoms. The insulator's edges are medians over 6 cells of the glass alone, which PET-MAD quenched and r²SCAN relaxed. They are from PBE0 with 1/ε∞ of exact exchange, in one snapshot of PET-MAD's zero-point and 300 K vibrations. The sheet is cut from the 2H crystal, as r²SCAN+rVV10 relaxes that. Its edges are the free sheet's in HSE06, each moved as spin–orbit coupling moves r²SCAN's. The code is our DFT code, but for the crystal, the spin–orbit shifts and the glass's ε∞, which are VASP's.", "check_against_measurements": {"summary": "This method failed its check, against 20 barriers for holes by photoemission on MoS₂ and WS₂ of one or more layers. A change of insulator was 1.31 eV off (root mean square), where 0.5 was allowed and predicting no change gives 1.28. The values were 1.0 eV off, and the worst, one each of TiO₂ and ZnO, 2.5 eV. Three changes of channel on silica were 0.95 eV off, against 0.57. Six conduction edges by internal photoemission were from 0.4 eV too low to 1.4 eV too high. These figures are from before hydrogen was tethered to the anions in the melt. The channel's gap, which the barrier for electrons subtracts, is unchecked, as are the density, the permittivity and the bonds.", "properties": {}}, "caveats": ["The barriers rest on the dipoles of the film's faces, which the potential and the assumed amount of hydrogen set, and the standard errors leave that out. The potential feels no long-range field, and nothing keeps a film unpolarised. So a stack's barriers are for the film's middle, between faces whose own can differ by 2 eV. An insulator that is grown on a sheet may meet it quite differently, and its screening of the sheet's gap isn't included.", "A stack has a gap if r²SCAN gives it over 0.3 eV at its one k-point. The others are averaged in, and the mean is unsound if they are the majority.", "By our own rule, a cell is partly crystallised if its cations' strongest Bragg peak is over half a perfect crystal's. Glassy ones have 0.15 to 0.4 of it, and some lie between.", "The hybrid's gaps of these glasses can miss those of real films by about 2 eV either way. Silica's is 9.9 eV against a measured 8.9 (Afanas'ev and Stesmans, 2000).", "The quick quench leaves defects in some films, such as molecules of water, or silicon with under four anions."], "against_photoemission": "This very pair wasn't compared. In the check's HfO₂ on multilayer MoS₂, the barrier for holes is 0.19 eV above the median of 2 series of measurements (whose values span 0.2 eV). This design may miss by another amount.", "this_stack": {"electron_barrier_ev": 1.565, "hole_barrier_ev": 2.315, "r2scan_gap_at_one_k_point_ev": 2.126}, "mean_of_all_stacks": {"electron_barrier_ev": 1.877, "hole_barrier_ev": 2.002, "percent_with_a_gap": 100.0}, "partly_crystallised": false, "strongest_bragg_peak_of_the_cations": 0.209, "closest_pair_across_without_hydrogen": {"atoms": "S–O", "angstrom": 2.85}, "hydrogens_on_no_anion": 0, "oxygens_with_two_or_more_hydrogens": 0, "quench_ps": 14.1, "structure_from_learned_potential": {"lattice_angstrom": [[11.0, 0.0, 0.0], [-5.5, 9.526, 0.0], [0.0, 0.0, 23.973]], "sites_fractional": [["Mo", 0.156, 0.6553, 0.0572], ["S", 0.8239, 0.323, 0.9917], ["S", 0.8231, 0.3223, 0.1216], ["Mo", 0.3226, 0.9885, 0.057], ["S", 0.9901, 0.6548, 0.9916], ["S", 0.9889, 0.6562, 0.1215], ["Mo", 0.1553, 0.1548, 0.0568], ["S", 0.8222, 0.8212, 0.9917], ["S", 0.8246, 0.8235, 0.1216], ["Mo", 0.3228, 0.4885, 0.0578], ["S", 0.9895, 0.1552, 0.9915], ["S", 0.9878, 0.1539, 0.1211], ["Mo", 0.4902, 0.8222, 0.0577], ["S", 0.1577, 0.4893, 0.9924], ["S", 0.1556, 0.4881, 0.122], ["Mo", 0.4904, 0.3227, 0.0571], ["S", 0.1563, 0.9887, 0.9919], ["S", 0.1539, 0.9868, 0.121], ["Mo", 0.6583, 0.6556, 0.0577], ["S", 0.3233, 0.323, 0.9925], ["S", 0.3228, 0.3221, 0.1217], ["Mo", 0.8227, 0.9879, 0.0562], ["S", 0.4908, 0.6544, 0.9945], ["S", 0.4907, 0.6556, 0.1225], ["Mo", 0.6574, 0.1553, 0.0563], ["S", 0.3234, 0.8219, 0.9926], ["S", 0.3228, 0.8229, 0.1224], ["Mo", 0.8235, 0.4892, 0.0568], ["S", 0.4896, 0.1555, 0.9919], ["S", 0.4915, 0.1557, 0.121], ["Mo", 0.9885, 0.821, 0.0561], ["S", 0.6571, 0.4894, 0.9924], ["S", 0.6573, 0.4885, 0.1222], ["Mo", 0.9896, 0.3216, 0.0567], ["S", 0.6553, 0.9871, 0.9918], ["S", 0.6581, 0.99, 0.1217], ["O", 0.8911, 0.4119, 0.773], ["O", 0.7376, 0.8825, 0.5819], ["O", 0.8089, 0.4842, 0.3062], ["Hf", 0.0225, 0.413, 0.6256], ["O", 0.8215, 0.6096, 0.8285], ["Hf", 0.3258, 0.0406, 0.6551], ["O", 0.6348, 0.8962, 0.794], ["Ga", 0.1114, 0.6834, 0.4371], ["Hf", 0.4516, 0.2885, 0.378], ["O", 0.3617, 0.7334, 0.7678], ["O", 0.0432, 0.3666, 0.5437], ["Hf", 0.4238, 0.8369, 0.4111], ["O", 0.9591, 0.6945, 0.4641], ["O", 0.9083, 0.7567, 0.559], ["O", 0.3754, 0.4066, 0.4132], ["Hf", 0.0119, 0.903, 0.4964], ["Hf", 0.0492, 0.3576, 0.7832], ["Ga", 0.356, 0.9294, 0.5318], ["Hf", 0.9935, 0.2172, 0.4798], ["Ga", 0.2863, 0.6374, 0.8332], ["O", 0.5015, 0.9986, 0.4722], ["O", 0.5117, 0.9376, 0.346], ["Hf", 0.7094, 0.2905, 0.7337], ["Hf", 0.9522, 0.7141, 0.636], ["O", 0.6237, 0.8493, 0.4351], ["Hf", 0.9984, 0.1925, 0.3108], ["O", 0.8708, 0.2794, 0.2962], ["O", 0.5175, 0.6033, 0.6174], ["Ga", 0.6514, 0.7759, 0.6465], ["O", 0.7761, 0.9405, 0.6864], ["O", 0.2332, 0.5776, 0.6007], ["O", 0.7261, 0.1164, 0.7383], ["O", 0.9089, 0.8811, 0.7716], ["O", 0.7594, 0.7382, 0.3912], ["O", 0.3416, 0.3891, 0.6854], ["O", 0.7235, 0.3202, 0.5352], ["O", 0.0941, 0.2459, 0.2376], ["O", 0.2634, 0.8566, 0.6036], ["O", 0.0198, 0.9356, 0.4126], ["O", 0.1111, 0.1316, 0.5076], ["Ga", 0.3872, 0.0613, 0.2619], ["O", 0.5208, 0.0344, 0.6593], ["Hf", 0.6657, 0.9525, 0.5168], ["O", 0.7769, 0.4407, 0.4466], ["O", 0.9564, 0.6792, 0.7258], ["O", 0.1153, 0.7943, 0.8147], ["O", 0.8111, 0.3245, 0.6578], ["Hf", 0.1115, 0.8977, 0.7492], ["O", 0.984, 0.7325, 0.3341], ["O", 0.5246, 0.2587, 0.6695], ["O", 0.0901, 0.0631, 0.3081], ["O", 0.4565, 0.2355, 0.4611], ["O", 0.3629, 0.3362, 0.3038], ["O", 0.24, 0.8404, 0.3971], ["O", 0.6211, 0.23, 0.3747], ["Ga", 0.3626, 0.766, 0.6168], ["Hf", 0.8321, 0.9454, 0.3998], ["Ga", 0.9896, 0.6058, 0.8022], ["O", 0.7635, 0.6819, 0.6648], ["O", 0.2324, 0.8856, 0.2749], ["Hf", 0.3503, 0.5677, 0.7209], ["O", 0.4373, 0.7307, 0.8764], ["O", 0.8618, 0.9734, 0.4861], ["O", 0.3931, 0.6444, 0.386], ["O", 0.3467, 0.1036, 0.3369], ["O", 0.5698, 0.1166, 0.2533], ["Hf", 0.8467, 0.0369, 0.769], ["O", 0.2148, 0.9674, 0.5078], ["Hf", 0.2528, 0.5256, 0.5207], ["Hf", 0.5509, 0.4585, 0.6686], ["O", 0.6608, 0.5822, 0.4908], ["Hf", 0.0021, 0.489, 0.3084], ["O", 0.7937, 0.0213, 0.3274], ["Hf", 0.766, 0.6726, 0.7528], ["Hf", 0.6452, 0.2286, 0.46], ["O", 0.5261, 0.1335, 0.7755], ["O", 0.2673, 0.4687, 0.7939], ["Hf", 0.1386, 0.9238, 0.346], ["Hf", 0.3082, 0.1919, 0.5333], ["O", 0.1301, 0.4058, 0.3296], ["Ga", 0.2233, 0.1969, 0.253], ["O", 0.9527, 0.5519, 0.5944], ["Hf", 0.8048, 0.5343, 0.5248], ["O", 0.2487, 0.6982, 0.4848], ["O", 0.0111, 0.5421, 0.3875], ["O", 0.7354, 0.1102, 0.5792], ["O", 0.6122, 0.4883, 0.3723], ["O", 0.1292, 0.4685, 0.7007], ["O", 0.3037, 0.9154, 0.7233], ["Hf", 0.6675, 0.118, 0.3195], ["Ga", 0.8383, 0.0576, 0.6257], ["O", 0.4584, 0.6278, 0.497], ["O", 0.4409, 0.1181, 0.5674], ["Ga", 0.2495, 0.4564, 0.3873], ["O", 0.0919, 0.8991, 0.6611], ["Hf", 0.5022, 0.9399, 0.7367], ["Hf", 0.8276, 0.5915, 0.3826], ["O", 0.3269, 0.1461, 0.2144], ["O", 0.2368, 0.1057, 0.7233], ["O", 0.0134, 0.2127, 0.6312], ["O", 0.9923, 0.1648, 0.3989], ["O", 0.5614, 0.6169, 0.7314], ["O", 0.2488, 0.1581, 0.6144], ["O", 0.9247, 0.1872, 0.8261], ["Hf", 0.5559, 0.617, 0.4238], ["Ga", 0.1725, 0.2103, 0.6798], ["O", 0.0403, 0.1918, 0.736], ["Hf", 0.6352, 0.2156, 0.6071], ["O", 0.6766, 0.4613, 0.7349], ["O", 0.3416, 0.3883, 0.5405], ["O", 0.4732, 0.8508, 0.5552], ["O", 0.1457, 0.4129, 0.4514], ["O", 0.1184, 0.6124, 0.2474], ["O", 0.0954, 0.5354, 0.8379], ["O", 0.6338, 0.4562, 0.5887], ["O", 0.7794, 0.1471, 0.4673], ["Ga", 0.5283, 0.537, 0.5481], ["O", 0.4728, 0.7732, 0.6756], ["H", 0.7234, 0.4008, 0.2962], ["H", 0.1992, 0.7946, 0.2566], ["H", 0.4013, 0.4309, 0.2907], ["H", 0.1519, 0.5827, 0.216], ["H", 0.4418, 0.1401, 0.7748], ["H", 0.5828, 0.8333, 0.8248], ["H", 0.8585, 0.6797, 0.8576], ["H", 0.4372, 0.6882, 0.9117]]}, "structure_after_r2scan": {"lattice_angstrom": [[11.0, 0.0, 0.0], [-5.5, 9.526, 0.0], [0.0, 0.0, 23.973]], "sites_fractional": [["Mo", 0.126, 0.6124, 0.0546], ["S", 0.7933, 0.2792, 0.9891], ["S", 0.7926, 0.2784, 0.1198], ["Mo", 0.2927, 0.9461, 0.0546], ["S", 0.9594, 0.6121, 0.9892], ["S", 0.9592, 0.6122, 0.1197], ["Mo", 0.1256, 0.1121, 0.0547], ["S", 0.7926, 0.7782, 0.9894], ["S", 0.7936, 0.7794, 0.1199], ["Mo", 0.2917, 0.4452, 0.0547], ["S", 0.9592, 0.1121, 0.9893], ["S", 0.9584, 0.1116, 0.1196], ["Mo", 0.4597, 0.7796, 0.0549], ["S", 0.126, 0.4458, 0.9893], ["S", 0.1255, 0.4456, 0.1199], ["Mo", 0.4593, 0.2788, 0.0547], ["S", 0.1261, 0.9459, 0.9893], ["S", 0.1258, 0.9455, 0.1198], ["Mo", 0.627, 0.6118, 0.0552], ["S", 0.2922, 0.2788, 0.9895], ["S", 0.2924, 0.2799, 0.1192], ["Mo", 0.7926, 0.9454, 0.0544], ["S", 0.4601, 0.6114, 0.991], ["S", 0.4594, 0.6121, 0.12], ["Mo", 0.6265, 0.1122, 0.0541], ["S", 0.2927, 0.7792, 0.9896], ["S", 0.2929, 0.7796, 0.1199], ["Mo", 0.7928, 0.4452, 0.0546], ["S", 0.4593, 0.1125, 0.9892], ["S", 0.4608, 0.1123, 0.119], ["Mo", 0.9597, 0.779, 0.0544], ["S", 0.6263, 0.4454, 0.9896], ["S", 0.6261, 0.4446, 0.1202], ["Mo", 0.9593, 0.2788, 0.0545], ["S", 0.6259, 0.9452, 0.9892], ["S", 0.6266, 0.9464, 0.1198], ["O", 0.9006, 0.4256, 0.7735], ["O", 0.7443, 0.8934, 0.5822], ["O", 0.8159, 0.4962, 0.3078], ["Hf", 0.0309, 0.4247, 0.626], ["O", 0.8295, 0.6205, 0.8287], ["Hf", 0.3347, 0.0544, 0.6561], ["O", 0.6449, 0.9098, 0.7946], ["Ga", 0.1203, 0.6948, 0.4386], ["Hf", 0.4597, 0.3004, 0.3783], ["O", 0.3711, 0.7469, 0.7682], ["O", 0.0525, 0.3793, 0.5444], ["Hf", 0.4325, 0.8511, 0.4122], ["O", 0.9686, 0.7072, 0.4654], ["O", 0.9179, 0.7702, 0.56], ["O", 0.3827, 0.4188, 0.4128], ["Hf", 0.0207, 0.9161, 0.4972], ["Hf", 0.0591, 0.3723, 0.7836], ["Ga", 0.364, 0.9422, 0.533], ["Hf", 0.0027, 0.2294, 0.4804], ["Ga", 0.2982, 0.6495, 0.8333], ["O", 0.5113, 0.0124, 0.4734], ["O", 0.5197, 0.9521, 0.3472], ["Hf", 0.7189, 0.3045, 0.7345], ["Hf", 0.9622, 0.7281, 0.6368], ["O", 0.6326, 0.8625, 0.4354], ["Hf", 0.0071, 0.2062, 0.3116], ["O", 0.8798, 0.2938, 0.2979], ["O", 0.5252, 0.6157, 0.6189], ["Ga", 0.6604, 0.7886, 0.6473], ["O", 0.7846, 0.9545, 0.6867], ["O", 0.2424, 0.5899, 0.6018], ["O", 0.7344, 0.1294, 0.7386], ["O", 0.9165, 0.8945, 0.7715], ["O", 0.767, 0.7503, 0.3915], ["O", 0.3496, 0.4011, 0.6861], ["O", 0.728, 0.3315, 0.5357], ["O", 0.0987, 0.2525, 0.2374], ["O", 0.2712, 0.8684, 0.6049], ["O", 0.0276, 0.9456, 0.4135], ["O", 0.1211, 0.1444, 0.5078], ["Ga", 0.3937, 0.0692, 0.263], ["O", 0.5293, 0.0451, 0.6594], ["Hf", 0.674, 0.9636, 0.5169], ["O", 0.7873, 0.4543, 0.4477], ["O", 0.9662, 0.693, 0.7265], ["O", 0.1212, 0.8088, 0.8161], ["O", 0.8196, 0.336, 0.6583], ["Hf", 0.1199, 0.912, 0.7501], ["O", 0.9945, 0.7413, 0.3345], ["O", 0.5343, 0.2704, 0.6699], ["O", 0.0964, 0.0731, 0.3099], ["O", 0.4651, 0.2483, 0.4616], ["O", 0.3717, 0.3437, 0.3025], ["O", 0.2477, 0.8531, 0.3992], ["O", 0.6305, 0.2448, 0.3748], ["Ga", 0.3722, 0.7794, 0.6173], ["Hf", 0.8408, 0.9579, 0.4001], ["Ga", 0.9992, 0.6201, 0.8028], ["O", 0.774, 0.6978, 0.6656], ["O", 0.2434, 0.8919, 0.2778], ["Hf", 0.359, 0.5809, 0.7205], ["O", 0.4502, 0.7402, 0.8764], ["O", 0.871, 0.9865, 0.4865], ["O", 0.401, 0.658, 0.3873], ["O", 0.3545, 0.1132, 0.3382], ["O", 0.5781, 0.1308, 0.2543], ["Hf", 0.856, 0.0516, 0.7697], ["O", 0.2233, 0.9798, 0.5085], ["Hf", 0.262, 0.5376, 0.5217], ["Hf", 0.5589, 0.4699, 0.6693], ["O", 0.6699, 0.5948, 0.4913], ["Hf", 0.0097, 0.503, 0.3094], ["O", 0.8027, 0.0357, 0.3287], ["Hf", 0.7741, 0.6861, 0.7534], ["Hf", 0.6547, 0.2422, 0.4602], ["O", 0.5359, 0.1472, 0.7763], ["O", 0.2774, 0.4821, 0.7938], ["Hf", 0.1465, 0.9338, 0.3469], ["Hf", 0.318, 0.2051, 0.5335], ["O", 0.14, 0.4197, 0.3296], ["Ga", 0.2269, 0.202, 0.2531], ["O", 0.9599, 0.5635, 0.5952], ["Hf", 0.8141, 0.5469, 0.5258], ["O", 0.2582, 0.7103, 0.4861], ["O", 0.0208, 0.5535, 0.3888], ["O", 0.7465, 0.1237, 0.5788], ["O", 0.6211, 0.4995, 0.3741], ["O", 0.137, 0.4816, 0.7012], ["O", 0.3134, 0.9305, 0.7247], ["Hf", 0.6759, 0.1316, 0.32], ["Ga", 0.8473, 0.0694, 0.6256], ["O", 0.4696, 0.643, 0.4985], ["O", 0.4489, 0.1303, 0.5684], ["Ga", 0.2572, 0.4705, 0.388], ["O", 0.1009, 0.913, 0.6618], ["Hf", 0.5113, 0.9532, 0.7372], ["Hf", 0.8358, 0.6043, 0.3838], ["O", 0.3242, 0.1433, 0.2145], ["O", 0.2443, 0.1195, 0.7239], ["O", 0.0219, 0.2256, 0.6315], ["O", 0.0041, 0.1771, 0.3996], ["O", 0.5701, 0.6294, 0.7319], ["O", 0.2578, 0.1713, 0.6149], ["O", 0.9351, 0.2018, 0.8267], ["Hf", 0.5641, 0.6292, 0.4246], ["Ga", 0.1804, 0.2227, 0.6801], ["O", 0.0486, 0.2058, 0.736], ["Hf", 0.6444, 0.226, 0.6078], ["O", 0.6874, 0.4755, 0.7339], ["O", 0.3519, 0.4017, 0.5406], ["O", 0.4823, 0.8653, 0.5559], ["O", 0.1553, 0.4256, 0.4524], ["O", 0.1271, 0.6231, 0.2477], ["O", 0.107, 0.5516, 0.8375], ["O", 0.6424, 0.4709, 0.5897], ["O", 0.7883, 0.1598, 0.4669], ["Ga", 0.5388, 0.5518, 0.5492], ["O", 0.4818, 0.7865, 0.6763], ["H", 0.7289, 0.4134, 0.2986], ["H", 0.2078, 0.8019, 0.2582], ["H", 0.4051, 0.4387, 0.2902], ["H", 0.1596, 0.5926, 0.2162], ["H", 0.4521, 0.155, 0.7774], ["H", 0.5936, 0.8455, 0.8251], ["H", 0.8617, 0.6866, 0.8594], ["H", 0.4514, 0.6936, 0.9104]]}, "definitions": "The barrier for holes is the channel's valence edge less the insulator's, and that for electrons is the insulator's conduction edge less the channel's. By our own rule, the glass's valence edge passes over one filled level for every 20 anions, which in oxides usually puts it 0.2 to 0.7 eV under the highest, and with nitrogen can put it further. Its conduction edge passes over up to as many empty levels that are spread over fewer than ten atoms.", "run_times": ["r²SCAN and HSE06 on the channel in our DFT code, 2 runs (3 to 12 atoms): 8 to 30 s each on 16 vCPUs (AMD EPYC, Intel Xeon).", "melt, quench and vibrations of the glass with PET-MAD, 6 runs (114 atoms): 1,248 to 3,515 s each on 4 vCPUs (AMD EPYC, Intel Xeon).", "r²SCAN relaxation of the glass in our DFT code, 6 runs (114 atoms): 141 to 385 s each on 16 vCPUs (AMD EPYC).", "levels of the glass in our DFT code, once with HSE06 and twice with dielectric-dependent PBE0, 6 runs (114 atoms): 635 to 1,113 s each on 16 vCPUs (AMD EPYC, Intel Xeon).", "melt and quench of the film with PET-MAD, 16 runs (126 atoms): 1,435 to 2,856 s each on 4 vCPUs (AMD EPYC, Intel Xeon).", "relaxation of the sheet on the film with PET-MAD and D3, 16 runs (162 atoms): 470 to 765 s each on 4 vCPUs (AMD EPYC).", "r²SCAN+rVV10 relaxation of the stack in our DFT code, 16 runs (162 atoms): 79 to 251 s each on 16 vCPUs (AMD EPYC, Intel Xeon)."]}